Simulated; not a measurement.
{"material": "amorphous SiO₂/largely crystalline HfO₂ with an oxide layer of 75% Ce and 25% Gd", "family": "dipole layers between amorphous silica and largely crystalline hafnia", "design": {"dopant": "Ce", "codopant": "Gd", "share": 25}, "added_cations_1e14_per_cm2": {"Ce": 5.44, "Gd": 1.81}, "method": "Learned potentials made this structure. NEP89 quenched the two films, and PET-MAD relaxed them, and then, with every mass set to 25 u, melted the middle of the stack at 5000 K, held it at 3200 K for 4.5 ps, cooled it to 1400 K in 9 ps and then to 100 K, and relaxed it. r²SCAN in VASP at 420 eV (PAW, Γ point, dipole correction) then relaxed it for up to 12 steps, towards 0.12 eV/Å. Atoms tagged 0 stayed where the potentials put them, and those tagged 2 moved as one body. A threshold shift is the vacuum step of a blank, which is the same stack with a layer of HfO₂, less this stack's. The learned potential is poor for open 4f shells, so it melted Y in place of Gd, and only the DFT relaxation tells the two apart. There Gd is trivalent, with its 4f electrons held in the core, so their levels are left out of the gap. Our DFT code has no PAW file of Eu, Gd or Yb with 4f in the core, so VASP calculated these cells. The undoped ones are our DFT code's.", "check_against_measurements": "This method missed its check: for six elements, differences between mean shifts were 0.32 V off, where 0.25 was allowed and predicting no change gives 0.44. That supports a large change's direction, and not its size. The other quantities are unchecked. No measured shift was compared for Ce. Measured with Gd alone, in other stacks: about −0.35 V from a cap of unknown dose, though +0.11 V without the gate's silicon overlayer (Caraveo-Frescas et al., Applied Physics Letters, 2012).", "limits": "There is no silicon channel, gate metal or fixed charge, and the layer was put at the interface by hand. The potentials have no explicit long-range electrostatics. PET-MAD's energies favour large dipoles more than r²SCAN's do, so it probably exaggerates differences between layers. The slab's free faces can set its gap. The melt's height is fixed by an assumed volume for each oxide, which the added thickness mostly repeats.", "note": "This is one small glass. Its step scatters from glass to glass by 0.6 to 1.2 V, depending on the layer, so only the mean of many is a prediction. A state's shares are of its weight inside VASP's PAW spheres, and another division would give other shares.", "zero_of_the_shifts": "The blank only adds HfO₂ to HfO₂, which should shift nothing, yet its vacuum step lies 0.26 ± 0.05 V from that of the stack with no layer, for an unknown cause. So the zero of these shifts is unsure by about that much, and those from the blank were mostly more negative than the measured ones.", "threshold_shift_of_all_cells_V": {"mean": -0.508, "standard_error": 0.065, "cells": 121, "mean_from_the_stack_with_no_layer": -0.233}, "r2SCAN": {"vacuum_step_hafnia_less_silica_eV": -2.471, "slab_gap_eV": 0.226, "highest_filled_state_shares": {"O": 0.96, "Si": 0.01, "Hf": 0.0, "Ce": 0.0, "Gd": 0.03}, "lowest_empty_state_shares": {"O": 0.02, "Si": 0.0, "Hf": 0.0, "Ce": 0.97, "Gd": 0.0}, "threshold_shift_V": 1.204, "largest_force_left_eV_per_angstrom": 0.281, "dopants": {"Ce": {"effective_coordination_number": 5.02, "oxygen_bond_angstrom": 2.229, "share_of_its_oxygens_on_Si": 0.46, "share_of_its_oxygens_on_Hf": 0.54}, "Gd": {"effective_coordination_number": 4.98, "oxygen_bond_angstrom": 2.277, "share_of_its_oxygens_on_Si": 0.58, "share_of_its_oxygens_on_Hf": 0.5}}, "Si_O_Si_bridges": 39, "oxygens_on_one_Si": 18, "O_O_bonds": 0}, "structure_from_the_learned_potentials": {"cell_angstrom": [10.5, 10.5, 29.0], "elements": "O O Si O O O O O O Si Si O Si Si Si O O O Si O O O Si O O O Si Si O O Si O O O Si O Si O O Si O O O O O Si O Si O Si Si O O Si Si Si O O O O O Si O O O O Si Si O O O O Hf O O Hf Hf O O Hf O O O Hf O O O O O O O O O Hf O O O Hf Hf O O Hf O Hf O O Hf O Hf O Hf O O O Hf O Hf Hf O O O O O Hf Hf O Hf Hf Hf Hf O O O O O O Hf O O O O Hf O O O O Ce Ce O Ce Gd O O Ce Gd O O O O O Ce O Ce O O O O", "tags": "01111011100000101111101111100001011011100010001001100011011011101101010121122121111122211211222211222111122221212111122222112112111111221122222211111111111111111111111", "positions_angstrom": [[4.499, 5.243, 7.883], [1.045, 5.101, 11.588], [6.27, 3.86, 11.353], [5.381, 10.279, 12.106], [5.516, 6.701, 15.142], [5.368, 9.921, 7.713], [6.663, 9.0, 14.011], [8.532, 0.631, 9.851], [0.295, 6.545, 9.622], [0.792, 3.009, 8.534], [7.914, 2.068, 6.259], [8.447, 5.785, 8.393], [2.76, 0.124, 5.519], [0.438, 2.083, 5.749], [9.166, 6.698, 9.562], [2.792, 8.955, 5.106], [9.497, 5.047, 13.236], [8.905, 8.334, 9.461], [1.567, 6.319, 10.654], [8.449, 6.083, 10.919], [10.418, 9.904, 11.136], [0.823, 3.657, 5.364], [6.815, 9.93, 12.645], [5.658, 1.15, 9.672], [5.159, 2.727, 11.711], [7.422, 3.15, 10.426], [0.641, 4.551, 13.04], [3.788, 9.513, 7.907], [1.086, 4.467, 7.815], [6.609, 2.054, 5.254], [2.963, 7.455, 5.936], [5.522, 5.028, 10.453], [4.731, 3.863, 5.629], [0.396, 7.724, 17.927], [4.214, 4.844, 9.447], [4.02, 1.155, 5.101], [0.556, 1.296, 16.903], [1.849, 7.652, 11.554], [7.804, 9.275, 11.558], [8.201, 5.135, 6.936], [9.337, 1.757, 5.506], [6.716, 5.608, 6.367], [6.8, 4.245, 12.842], [8.079, 3.522, 6.964], [2.84, 0.066, 7.138], [6.01, 0.874, 8.129], [3.962, 3.244, 9.502], [5.057, 2.26, 5.787], [9.622, 5.495, 6.166], [8.738, 2.236, 10.202], [4.456, 1.989, 10.439], [3.342, 8.028, 7.414], [1.396, 0.926, 5.059], [5.08, 5.308, 6.354], [9.023, 1.523, 13.227], [8.776, 6.358, 12.476], [7.493, 1.018, 7.45], [9.395, 2.137, 11.744], [1.374, 5.422, 14.193], [1.676, 6.366, 5.953], [2.955, 5.781, 9.944], [6.062, 7.46, 13.796], [9.69, 2.996, 9.156], [4.261, 6.503, 5.556], [3.556, 9.345, 9.49], [8.36, 9.214, 16.234], [0.707, 5.04, 6.303], [8.966, 9.652, 10.456], [0.707, 1.94, 7.331], [1.517, 2.524, 9.838], [5.08, 1.998, 7.4], [3.318, 1.033, 11.005], [9.182, 4.821, 22.402], [0.42, 8.176, 14.926], [5.592, 1.269, 15.713], [3.93, 2.234, 23.508], [7.43, 2.235, 23.51], [5.643, 10.35, 20.322], [5.679, 6.183, 23.883], [4.019, 6.5, 19.896], [2.184, 10.401, 20.269], [5.695, 5.071, 20.262], [9.537, 1.089, 16.48], [9.122, 3.971, 18.351], [0.426, 8.957, 22.126], [9.183, 3.378, 23.932], [3.93, 8.956, 22.123], [4.024, 5.132, 18.412], [9.189, 10.428, 20.182], [3.934, 6.235, 21.924], [9.07, 4.748, 16.312], [9.756, 7.582, 12.53], [7.424, 8.955, 22.125], [9.174, 10.069, 22.409], [7.428, 6.236, 21.924], [9.175, 0.935, 23.882], [5.689, 2.332, 19.92], [0.441, 6.522, 19.766], [5.678, 10.073, 22.412], [7.434, 3.706, 22.116], [2.179, 3.376, 23.926], [5.718, 9.049, 18.762], [4.98, 7.551, 12.637], [0.466, 9.045, 13.062], [9.27, 2.431, 19.808], [0.43, 6.237, 21.923], [5.682, 4.823, 22.401], [5.679, 0.938, 23.889], [0.427, 7.48, 23.512], [9.238, 7.609, 19.949], [3.928, 7.481, 23.512], [0.549, 2.622, 17.923], [9.174, 8.624, 23.937], [7.279, 7.846, 18.302], [0.489, 1.22, 19.866], [5.674, 7.658, 20.253], [7.471, 6.506, 19.844], [0.428, 2.233, 23.506], [2.178, 6.181, 23.879], [3.932, 3.705, 22.114], [2.178, 0.934, 23.879], [0.426, 0.986, 21.923], [2.572, 7.2, 16.328], [7.495, 1.316, 19.766], [7.425, 7.48, 23.513], [2.201, 5.113, 20.239], [2.224, 3.926, 18.506], [2.178, 10.068, 22.407], [4.164, 5.965, 16.486], [5.771, 3.803, 18.489], [7.162, 10.499, 18.24], [1.916, 1.24, 16.081], [10.123, 0.39, 13.566], [0.491, 5.129, 18.258], [3.936, 0.986, 21.925], [2.178, 8.624, 23.935], [3.887, 1.16, 19.773], [4.427, 7.574, 17.991], [7.426, 0.986, 21.926], [0.43, 3.706, 22.112], [5.675, 8.627, 23.941], [2.182, 4.82, 22.401], [9.178, 6.183, 23.881], [5.681, 3.38, 23.927], [8.622, 2.56, 14.415], [3.9, 2.555, 18.099], [2.357, 8.854, 17.878], [7.464, 0.6, 15.808], [9.217, 5.095, 20.171], [7.559, 4.445, 14.803], [3.756, 2.466, 15.896], [2.167, 2.417, 19.937], [0.982, 3.008, 13.186], [0.555, 6.347, 15.849], [1.286, 1.425, 11.674], [2.678, 4.422, 16.454], [0.667, 0.077, 18.101], [2.175, 10.026, 12.843], [4.057, 10.244, 18.257], [5.437, 4.198, 16.378], [3.673, 9.121, 11.555], [7.392, 5.128, 18.374], [9.094, 9.117, 18.139], [7.466, 2.646, 18.049], [2.276, 7.6, 19.711], [7.491, 6.615, 13.491], [7.548, 0.764, 13.23]]}, "structure_after_r2SCAN": {"cell_angstrom": [10.5, 10.5, 29.0], "elements": "O O Si O O O O O O Si Si O Si Si Si O O O Si O O O Si O O O Si Si O O Si O O O Si O Si O O Si O O O O O Si O Si O Si Si O O Si Si Si O O O O O Si O O O O Si Si O O O O Hf O O Hf Hf O O Hf O O O Hf O O O O O O O O O Hf O O O Hf Hf O O Hf O Hf O O Hf O Hf O Hf O O O Hf O Hf Hf O O O O O Hf Hf O Hf Hf Hf Hf O O O O O O Hf O O O O Hf O O O O Ce Ce O Ce Gd O O Ce Gd O O O O O Ce O Ce O O O O", "tags": "01111011100000101111101111100001011011100010001001100011011011101101010121122121111122211211222211222111122221212111122222112112111111221122222211111111111111111111111", "positions_angstrom": [[4.499, 5.243, 7.883], [1.165, 5.109, 11.54], [6.409, 3.898, 11.375], [5.577, 10.337, 12.191], [5.858, 6.824, 15.161], [5.368, 9.921, 7.713], [6.997, 9.042, 14.013], [8.684, 0.626, 9.825], [0.396, 6.563, 9.597], [0.792, 3.009, 8.534], [7.914, 2.068, 6.259], [8.447, 5.785, 8.393], [2.76, 0.124, 5.519], [0.438, 2.083, 5.749], [9.258, 6.685, 9.513], [2.792, 8.955, 5.106], [9.695, 5.0, 13.214], [9.005, 8.321, 9.421], [1.678, 6.35, 10.624], [8.608, 6.083, 10.918], [10.59, 9.857, 11.071], [0.823, 3.657, 5.364], [7.04, 9.985, 12.633], [5.787, 1.176, 9.685], [5.299, 2.77, 11.751], [7.537, 3.15, 10.47], [0.834, 4.524, 12.992], [3.788, 9.513, 7.907], [1.086, 4.467, 7.815], [6.609, 2.054, 5.254], [2.963, 7.455, 5.936], [5.659, 5.053, 10.458], [4.731, 3.863, 5.629], [0.938, 7.833, 17.879], [4.323, 4.874, 9.46], [4.02, 1.155, 5.101], [1.064, 1.362, 16.851], [1.97, 7.67, 11.557], [7.984, 9.285, 11.539], [8.201, 5.135, 6.936], [9.337, 1.757, 5.506], [6.716, 5.608, 6.367], [6.978, 4.252, 12.877], [8.079, 3.522, 6.964], [2.84, 0.066, 7.138], [6.01, 0.874, 8.129], [4.074, 3.276, 9.569], [5.057, 2.26, 5.787], [9.622, 5.495, 6.166], [8.832, 2.227, 10.189], [4.61, 2.021, 10.47], [3.342, 8.028, 7.414], [1.396, 0.926, 5.059], [5.08, 5.308, 6.354], [9.299, 1.535, 13.171], [8.995, 6.324, 12.457], [7.493, 1.018, 7.45], [9.565, 2.144, 11.688], [1.629, 5.369, 14.134], [1.676, 6.366, 5.953], [3.095, 5.84, 9.973], [6.382, 7.508, 13.78], [9.73, 3.034, 9.148], [4.261, 6.503, 5.556], [3.533, 9.388, 9.488], [8.9, 9.18, 16.175], [0.707, 5.04, 6.303], [9.12, 9.639, 10.403], [0.707, 1.94, 7.331], [1.608, 2.557, 9.795], [5.08, 1.998, 7.4], [3.513, 1.024, 11.019], [9.734, 4.969, 22.324], [0.862, 8.21, 14.851], [6.168, 1.435, 15.739], [4.482, 2.382, 23.43], [7.982, 2.383, 23.432], [6.211, 10.478, 20.252], [6.231, 6.331, 23.805], [4.558, 6.608, 19.834], [2.736, 10.524, 20.207], [6.234, 5.197, 20.195], [10.028, 1.136, 16.489], [9.625, 4.088, 18.282], [0.978, 9.106, 22.048], [9.735, 3.527, 23.854], [4.482, 9.105, 22.045], [4.543, 5.214, 18.384], [9.733, 10.549, 20.109], [4.486, 6.383, 21.846], [9.547, 4.78, 16.263], [9.96, 7.542, 12.602], [7.976, 9.104, 22.047], [9.727, 10.218, 22.332], [7.98, 6.385, 21.846], [9.728, 1.083, 23.804], [6.214, 2.439, 19.844], [0.979, 6.62, 19.694], [6.23, 10.221, 22.334], [7.986, 3.855, 22.038], [2.731, 3.524, 23.848], [6.256, 9.152, 18.724], [5.3, 7.582, 12.628], [0.736, 8.997, 12.927], [9.822, 2.532, 19.709], [0.982, 6.385, 21.845], [6.235, 4.971, 22.323], [6.231, 1.086, 23.811], [0.979, 7.628, 23.434], [9.784, 7.706, 19.862], [4.48, 7.629, 23.434], [1.107, 2.709, 17.835], [9.726, 8.773, 23.859], [7.801, 7.96, 18.281], [1.025, 1.342, 19.803], [6.195, 7.779, 20.208], [8.002, 6.619, 19.781], [0.98, 2.382, 23.428], [2.73, 6.329, 23.801], [4.484, 3.853, 22.036], [2.73, 1.082, 23.801], [0.978, 1.134, 21.845], [3.052, 7.307, 16.296], [8.024, 1.422, 19.671], [7.977, 7.629, 23.436], [2.733, 5.228, 20.174], [2.746, 4.027, 18.451], [2.73, 10.216, 22.329], [4.606, 6.072, 16.487], [6.301, 3.915, 18.442], [7.699, 10.593, 18.159], [2.417, 1.278, 16.01], [10.335, 0.346, 13.511], [1.01, 5.219, 18.205], [4.488, 1.134, 21.847], [2.73, 8.772, 23.857], [4.421, 1.277, 19.701], [4.947, 7.678, 17.952], [7.978, 1.135, 21.848], [0.982, 3.854, 22.034], [6.227, 8.776, 23.863], [2.734, 4.968, 22.323], [9.731, 6.331, 23.803], [6.233, 3.529, 23.849], [8.934, 2.557, 14.399], [4.418, 2.658, 18.05], [2.883, 8.948, 17.815], [7.981, 0.52, 15.682], [9.752, 5.215, 20.11], [7.882, 4.426, 14.82], [4.265, 2.52, 15.81], [2.697, 2.529, 19.867], [1.105, 2.969, 13.126], [0.991, 6.422, 15.793], [1.46, 1.374, 11.581], [3.191, 4.533, 16.415], [1.224, 0.168, 18.064], [2.431, 9.979, 12.818], [4.592, 10.338, 18.214], [5.966, 4.331, 16.345], [3.925, 9.112, 11.524], [7.917, 5.242, 18.323], [9.648, 9.216, 18.099], [7.988, 2.777, 18.028], [2.818, 7.704, 19.642], [7.747, 6.576, 13.51], [7.804, 0.812, 13.196]]}, "run_times": ["melt and quench of 2 cells with the learned potential PET-MAD, 64 runs (167 atoms): 2,707 to 6,148 s each on 4 vCPUs (AMD EPYC, Intel Xeon).", "r²SCAN relaxation in VASP, 127 runs (167 atoms): 1,610 to 22,745 s each on 16 vCPUs (AMD EPYC, Intel Xeon).", "HSE06 single point in VASP, 4 runs (167 atoms): 1,684 to 2,945 s each on 16 vCPUs (AMD EPYC, Intel Xeon).", "r²SCAN relaxation in VASP, with no result as it passed its time limit: 24,004 s on 16 vCPUs (Intel Xeon)."]}